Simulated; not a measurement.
{"film": "amorphous As₂Se₃", "gas": "He", "method": "Plane-wave PAW DFT in VASP 6.6.1, at Γ, in fixed periodic cells with one neutral molecule or atom of the gas. The learned potential PET-MAD-S 1.6, with D3, proposed the sites and paths, and chose the optimiser's steps. Any structure here was then relaxed on r²SCAN+rVV10's own forces, with a cutoff of 400 eV and VASP's standard PAW datasets for most non-metals. Those settings also gave the vibrations, and leave multiple bonds such as N₂'s about 1% too long. Energies are single points at those structures, with more accurate datasets and a cutoff of 600 eV, in r²SCAN+rVV10, rev-vdW-DF2, PBE0-D3(BJ) and r²SCAN. The last lacks long-range dispersion, and any of them may prefer another site or path than the first's. Spin is assumed to be absent. Energies have no zero-point or thermal term, unless they say so.", "cells": "The film is modelled by 6 periodic cells, with no surface, which were chosen from 10 for a low energy and a wide gap. First a learned NEP potential quenched them from the melt at a median of about 0.5 K/ps under 0.3 GPa, and the learned PET-MAD-S 1.6 annealed those. r²SCAN, in an earlier build of our DFT code, then aged each by keeping whichever of over 100 local disturbances lowered it, and r²SCAN+rVV10 relaxed it to zero stress. This case tried 5 of them, with their atoms relaxed again in VASP.", "check_against_measurements": "This case has no verdict of its own. r²SCAN+rVV10's medians, with zero-point energy, were compared with measurements by marks that were set beforehand. Plain, melt-quenched amorphous SiO₂ passes, against silica glass. For He, Ne, H₂, O₂, Ar and N₂ the barriers to diffusion are off by 0.11 eV (14%) on average, and the permeabilities, at 200 to 1,000 °C, by a factor of 5. With Kr too, the permeabilities' activation energies are off by 0.16 eV (19%). Ar's barriers are too high, and O₂'s and N₂'s too low. SiO₂ of ordinary density that was built by bond switching is too open: its permeabilities are about 30 times too high, and their activation energies just miss their mark of 25%. A looser set of four barriers to diffusion, whose real films may differ from these cells, is off by 44%, and misses its mark of 35%. He's in amorphous ZrSiO₄ is within 1%, and water's is too low by under 10% in SiO₂ and by about a quarter in porous SiCOH, but H₂'s in hydrogenated carbon is six times too high. Against membranes that probably have pores or defects, with no mark, the activation energies of He and H₂ in SiC:H are six to eight times too high, and in the most methylated SiCOH, He's is about 20% too high and CO₂'s a third of the measured one. So a deposited film may pass a gas far more easily than these cells do.", "known_errors": "These are of the barrier to permeation in r²SCAN+rVV10, with percentages of the values' mean size. A case's cells scatter by 0.42 eV (37%) on average, as a standard deviation, so a median of five is itself rough. In cells of 22 films, nearly all of light elements, eight k-points or single points in a second code (our DFT code) each moved it by under 0.01 eV (under 1%) on average. Relaxing at the final settings moved it by 0.02 eV (1%), mostly through one cell that fell by a fifth. In the learned potential, eight copies of the cell with one molecule lowered it by 0.04 eV (3%) on average, and by up to 0.12 eV, in the 20 that converged. A harder search from another seed gave the same value, to 0.03 eV, in 24 of 28 cells, a lower one in two, a higher one in one, and no path in one. ", "film_alone": {"atoms_in_a_cell": {"As": 42, "Se": 63}, "density_g_per_cm3": 4.41, "median_gap_at_Γ_eV": {"r²SCAN+rVV10": 1.4, "rev-vdW-DF2": 1.16, "PBE0-D3(BJ)": 2.58, "r²SCAN": 1.42}}, "definitions": "A cell's path is the lowest that was found on which the gas can go on without end, in any one direction, through the periodic film. A window is a narrow place between two voids, and a top is a maximum of the energy along a path. The barrier to permeation is the highest top's energy minus the free gas's, and is negative where the whole path lies below that. The barrier to diffusion is that top's energy minus the cell's lowest site's, for a gas that has come to equilibrium among the sites. The gas has to stay whole, with no new covalent bond, though it may bind to a metal's ion, and H₂O, NH₃, HF and H₂ to any cation. Nothing here includes pinholes, cracks, grain boundaries, pores wider than a cell or transport after a reaction, any of which can carry far more in a real film. The potential searched the windows, dropping any hop in which the gas reacts, and it alone shows that a path joins up. DFT converged those of its tops that could be the highest, and their rivals, and then relaxed to both sides of the highest. A ring is a loop of the film's bonds at that top. The gas is followed in straight lines from the top to the minima on both sides, and may cross the smallest ring well before or after the top, which counts only if that ring is still whole. A larger ring is also named if one was found around the gas at the top. A top's lowest vibration is taken for the one along the path, and is left out. The gas's vibrations are harmonic, with the film held. One whose force constant is negative or under 0.05 eV/Å² is listed as soft, and is raised to that wherever it's used. The film's strain energy is that of its atoms as they stand, with the gas taken away, minus the relaxed film's. Two of the film's atoms count as bonded up to 0.33 Å beyond their covalent radii's sum, but not a metal to a metal, Si or Ge, nor two cations that only share an edge. A bond is listed as broken or made only if their distance also changes by more than 0.5 Å.", "cells_with_a_value": 5, "doubts": ["Some of these results are doubtful; see the notes after them."], "median_barrier_to_permeation_eV": {"r²SCAN+rVV10": 0.48, "rev-vdW-DF2": 0.48, "PBE0-D3(BJ)": 0.42, "r²SCAN": 0.53}, "methods_with_dispersion_agree_on_that": {"on_the_sign": true, "spread_eV": 0.06, "as_a_percent_of_r²SCAN+rVV10's": 12}, "median_barrier_to_diffusion_eV": {"r²SCAN+rVV10": 0.44, "rev-vdW-DF2": 0.45, "PBE0-D3(BJ)": 0.42, "r²SCAN": 0.44}, "r²SCAN+rVV10's_medians_with_the_gas's_zero-point_energy_eV": {"permeation": 0.53, "diffusion": 0.46}, "rough_permeability": {"about": "By transition-state theory at each cell's highest top alone: (kT/h) × (q_top/q_gas) × exp(−E/kT) × L²/(3V) ÷ RT. E is the barrier to permeation with no zero-point energy, L the path's repeat and V the cell's volume. q_top is the partition function of the gas's vibrations there, less the lowest, and q_gas the free ideal gas's in a unit volume, both from the bottoms of their wells. Every method takes r²SCAN+rVV10's vibrations. For a dilute gas, the flux through a film is this times the difference in pressure, divided by the thickness. It leaves out other paths and tops, tunnelling, the film's own motion and any change in the film on heating. It's therefore uncertain by a power of ten at best, and by many where the barrier is high, the film is cold or the cells differ.", "median_log10_of_mol_per_m_s_Pa": {"25 °C": {"r²SCAN+rVV10": -21.9, "rev-vdW-DF2": -21.7, "PBE0-D3(BJ)": -20.7, "r²SCAN": -22.6}, "200 °C": {"r²SCAN+rVV10": -18.7, "rev-vdW-DF2": -18.4, "PBE0-D3(BJ)": -17.9, "r²SCAN": -19.1}, "400 °C": {"r²SCAN+rVV10": -16.9, "rev-vdW-DF2": -16.8, "PBE0-D3(BJ)": -16.5, "r²SCAN": -17.3}}, "r²SCAN+rVV10's_in_each_cell": {"25 °C": [-22.0, -22.9, -21.9, -20.9, -18.9], "200 °C": [-18.7, -19.3, -18.7, -18.0, -16.6], "400 °C": [-16.9, -17.4, -17.0, -16.6, -15.5]}}, "by_cell": {"cell 1": {"search": "The potential tried 97 windows and relaxed 65 hops among 46 sites, in 27,961 force calls. The path repeats after 21.0 Å. DFT was run at 6 of its 9 tops, and at 10 of rival paths.", "highest_top": {"energy_above_the_free_gas_eV": {"r²SCAN+rVV10": 0.51, "rev-vdW-DF2": 0.49, "PBE0-D3(BJ)": 0.49, "r²SCAN": 0.56}, "r²SCAN+rVV10": {"it_is": "a converged saddle", "zero-point_energy_above_the_free_gas's_eV": 0.04, "gas's_wavenumbers_per_cm": [320, 390], "nearest_contacts_Å": "He···Se 2.61, He···Se 2.67, He···Se 2.69, He···Se 3.23, He···As 3.33, He···Se 3.40", "gas's_Bader_charge": -0.04, "from_its_centre_to_the_untouched_film's_nearest_atom_Å": 2.08, "film's_largest_move_Å": "Se 0.59", "film's_strain_energy_eV": 0.2, "film's_bonds_changed": "none", "film's_atoms_within_4_Å_of_that_centre": "Se 2.34 0.28 1.12; Se -0.93 1.24 -2.18; Se -1.61 -2.10 0.49; Se -1.15 0.26 3.01; As 1.16 -0.59 3.07; Se 2.36 -0.52 -2.39; As -3.10 0.29 -1.72; Se 2.49 -2.79 0.39; Se -0.77 -2.05 -3.31"}}, "barrier_to_diffusion_eV": {"r²SCAN+rVV10": 0.48, "rev-vdW-DF2": 0.47, "PBE0-D3(BJ)": 0.49, "r²SCAN": 0.49}, "the_step_across_that_top_in_r²SCAN+rVV10": {"gas's_move_Å": 4.4, "film's_largest_move_Å": 0.4, "smallest_ring_found_that_the_gas_passes_through": "As₁₁Se₁₀", "top_above_the_minima_on_its_two_sides,_at_the_relaxations'_settings_eV": [0.27, 0.22]}}, "cell 2": {"search": "The potential tried 74 windows and relaxed 67 hops among 61 sites, in 25,049 force calls. The path repeats after 14.6 Å. DFT was run at 5 of its 13 tops, and at 11 of rival paths.", "highest_top": {"energy_above_the_free_gas_eV": {"r²SCAN+rVV10": 0.55, "rev-vdW-DF2": 0.52, "PBE0-D3(BJ)": 0.56, "r²SCAN": 0.6}, "r²SCAN+rVV10": {"it_is": "a converged saddle", "zero-point_energy_above_the_free_gas's_eV": 0.04, "gas's_wavenumbers_per_cm": [210, 420], "nearest_contacts_Å": "He···As 2.70, He···Se 2.72, He···As 2.94, He···Se 2.99, He···As 3.31, He···Se 3.31", "gas's_Bader_charge": -0.04, "from_its_centre_to_the_untouched_film's_nearest_atom_Å": 1.68, "film's_largest_move_Å": "Se 1.05", "film's_strain_energy_eV": 0.3, "film's_bonds_changed": "none", "film's_atoms_within_4_Å_of_that_centre": "As -1.74 -1.53 1.38; Se 1.93 1.47 -1.23; As 0.43 -2.60 -1.30; Se -1.12 1.63 2.24; As -2.34 2.33 -0.19; Se 2.40 -2.29 0.06; As 3.55 -0.19 -0.58; Se -0.25 -1.77 3.25; Se 3.39 0.45 1.76; As -1.83 0.07 -3.44"}}, "barrier_to_diffusion_eV": {"r²SCAN+rVV10": 0.53, "rev-vdW-DF2": 0.5, "PBE0-D3(BJ)": 0.56, "r²SCAN": 0.53}, "the_step_across_that_top_in_r²SCAN+rVV10": {"gas's_move_Å": 5.9, "film's_largest_move_Å": 0.7, "smallest_ring_found_that_the_gas_passes_through": "our search found none, but can miss a large one", "top_above_the_minima_on_its_two_sides,_at_the_relaxations'_settings_eV": [0.25, 0.4]}}, "cell 3": {"search": "The potential tried 87 windows and relaxed 41 hops among 36 sites, in 22,889 force calls. The path repeats after 14.1 Å. DFT was run at 3 of its 6 tops, and at 1 of rival paths.", "highest_top": {"energy_above_the_free_gas_eV": {"r²SCAN+rVV10": 0.48, "rev-vdW-DF2": 0.48, "PBE0-D3(BJ)": 0.42, "r²SCAN": 0.53}, "r²SCAN+rVV10": {"it_is": "the highest of a few structures that were relaxed across the path, as no saddle converged near the proposed one", "zero-point_energy_above_the_free_gas's_eV": 0.04, "gas's_wavenumbers_per_cm": [270, 430], "nearest_contacts_Å": "He···Se 2.62, He···Se 2.71, He···Se 2.73, He···Se 2.75, He···As 3.05, He···Se 3.10", "gas's_Bader_charge": -0.04, "from_its_centre_to_the_untouched_film's_nearest_atom_Å": 2.15, "film's_largest_move_Å": "Se 0.54", "film's_strain_energy_eV": 0.14, "film's_bonds_changed": "none", "film's_atoms_within_4_Å_of_that_centre": "Se -1.82 -0.14 -1.88; Se 2.14 1.39 0.91; Se 1.72 -2.12 0.05; Se -2.13 -0.18 1.73; As -2.77 1.26 -0.11; Se -1.01 2.93 0.17"}}, "barrier_to_diffusion_eV": {"r²SCAN+rVV10": 0.44, "rev-vdW-DF2": 0.43, "PBE0-D3(BJ)": 0.42, "r²SCAN": 0.44}, "the_step_across_that_top_in_r²SCAN+rVV10": {"gas's_move_Å": 5.3, "film's_largest_move_Å": 0.7, "smallest_ring_found_that_the_gas_passes_through": "our search found none, but can miss a large one", "top_above_the_minima_on_its_two_sides,_at_the_relaxations'_settings_eV": [0.21, 0.39]}}, "cell 4": {"search": "The potential tried 74 windows and relaxed 51 hops among 78 sites, in 21,938 force calls. The path repeats after 14.6 Å. DFT was run at 3 of its 7 tops, and at 8 of rival paths.", "highest_top": {"energy_above_the_free_gas_eV": {"r²SCAN+rVV10": 0.43, "rev-vdW-DF2": 0.43, "PBE0-D3(BJ)": 0.33, "r²SCAN": 0.47}, "r²SCAN+rVV10": {"it_is": "a converged saddle", "zero-point_energy_above_the_free_gas's_eV": 0.04, "gas's_wavenumbers_per_cm": [300, 380], "nearest_contacts_Å": "He···As 2.68, He···Se 2.68, He···Se 2.75, He···Se 3.05, He···Se 3.49, He···Se 3.70", "gas's_Bader_charge": -0.04, "from_its_centre_to_the_untouched_film's_nearest_atom_Å": 2.32, "film's_largest_move_Å": "Se 0.46", "film's_strain_energy_eV": 0.15, "film's_bonds_changed": "none", "film's_atoms_within_4_Å_of_that_centre": "As 2.46 -0.93 -0.54; Se -0.21 -1.16 2.41; Se -1.81 1.64 -1.27; Se 1.17 -0.98 -2.64; Se -1.86 -1.94 -2.22; Se 1.98 -3.11 0.29; Se -3.51 -1.16 0.47"}}, "barrier_to_diffusion_eV": {"r²SCAN+rVV10": 0.43, "rev-vdW-DF2": 0.45, "PBE0-D3(BJ)": 0.35, "r²SCAN": 0.44}, "the_step_across_that_top_in_r²SCAN+rVV10": {"gas's_move_Å": 4.7, "film's_largest_move_Å": 0.4, "smallest_ring_found_that_the_gas_passes_through": "our search found none, but can miss a large one", "top_above_the_minima_on_its_two_sides,_at_the_relaxations'_settings_eV": [0.1, 0.44]}}, "cell 5": {"search": "The potential tried 72 windows and relaxed 37 hops among 41 sites, in 9,475 force calls. The path repeats after 20.3 Å. DFT was run at 2 of its 9 tops, and at 3 of rival paths.", "highest_top": {"energy_above_the_free_gas_eV": {"r²SCAN+rVV10": 0.33, "rev-vdW-DF2": 0.33, "PBE0-D3(BJ)": 0.26, "r²SCAN": 0.37}, "r²SCAN+rVV10": {"it_is": "a converged saddle", "zero-point_energy_above_the_free_gas's_eV": 0.04, "gas's_wavenumbers_per_cm": [240, 350], "nearest_contacts_Å": "He···As 2.77, He···Se 2.82, He···Se 2.96, He···Se 3.02, He···Se 3.24, He···Se 3.57", "gas's_Bader_charge": -0.04, "from_its_centre_to_the_untouched_film's_nearest_atom_Å": 2.47, "film's_largest_move_Å": "Se 0.36", "film's_strain_energy_eV": 0.1, "film's_bonds_changed": "none", "film's_atoms_within_4_Å_of_that_centre": "As 0.96 -0.47 -2.55; Se -1.47 -0.47 2.37; Se -0.02 2.96 -0.05; Se 1.75 -2.11 1.27; Se -2.88 1.41 -0.47; Se 3.00 0.64 -1.83; As 0.50 -1.49 3.29; Se -3.20 -2.07 -0.24; Se 2.01 2.13 2.66"}}, "barrier_to_diffusion_eV": {"r²SCAN+rVV10": 0.34, "rev-vdW-DF2": 0.35, "PBE0-D3(BJ)": 0.28, "r²SCAN": 0.33}, "the_step_across_that_top_in_r²SCAN+rVV10": {"gas's_move_Å": 6.0, "film's_largest_move_Å": 0.3, "smallest_ring_found_that_the_gas_passes_through": "our search found none, but can miss a large one", "top_above_the_minima_on_its_two_sides,_at_the_relaxations'_settings_eV": [0.08, 0.28]}}}, "notes_on_the_results": {"doubts": ["The search in cell 1 stopped at its limit, so a lower path is more likely to have been missed there.", "The search in cell 2 stopped at its limit, so a lower path is more likely to have been missed there."]}, "run_times": ["r²SCAN+rVV10 relaxation and vibrations of the free gas, in VASP (1 atoms): 45 s on 16 vCPUs (AMD EPYC).", "single points in r²SCAN+rVV10, then rev-vdW-DF2, then r²SCAN, then PBE0-D3(BJ), in VASP, 16 runs (1 to 106 atoms): 185 to 9,540 s each on 16 vCPUs (AMD EPYC, Intel Xeon).", "r²SCAN+rVV10 relaxation of the film alone, in VASP, 11 runs (105 atoms): 511 to 1,742 s each on 16 vCPUs (AMD EPYC, Intel Xeon).", "the search for sites and paths with the learned potential PET-MAD-S 1.6, 5 runs (106 atoms): 1,336 to 2,724 s each on 16 vCPUs (AMD EPYC).", "r²SCAN+rVV10 relaxation of the gas at a site, in VASP, 20 runs (106 atoms): 308 to 1,324 s each on 16 vCPUs (AMD EPYC, Intel Xeon).", "r²SCAN+rVV10 search for the saddle at a top, in VASP, 52 runs (106 atoms): 629 to 5,799 s each on 16 vCPUs (AMD EPYC, Intel Xeon).", "r²SCAN+rVV10 relaxations from both sides of the highest top, in VASP, 5 runs (106 atoms): 1,815 to 5,170 s each on 16 vCPUs (AMD EPYC).", "single points in r²SCAN+rVV10, in VASP, 10 runs (105 atoms): 858 to 1,644 s each on 16 vCPUs (AMD EPYC, Intel Xeon).", "r²SCAN+rVV10 vibrations of the gas in the held film, in VASP, 10 runs (106 atoms): 633 to 1,394 s each on 16 vCPUs (AMD EPYC, Intel Xeon)."]}